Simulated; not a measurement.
{"material": "amorphous SiO₂/largely crystalline HfO₂ with an oxide layer of 75% Sr and 25% Sc", "family": "dipole layers between amorphous silica and largely crystalline hafnia", "design": {"dopant": "Sc", "codopant": "Sr", "share": 75}, "added_cations_1e14_per_cm2": {"Sc": 1.81, "Sr": 5.44}, "method": "Learned potentials made this structure. NEP89 quenched the two films, and PET-MAD relaxed them, and then, with every mass set to 25 u, melted the middle of the stack at 5000 K, held it at 3200 K for 4.5 ps, cooled it to 1400 K in 9 ps and then to 100 K, and relaxed it. r²SCAN at 500 eV (PAW, Γ point, dipole correction) then relaxed it for up to 12 steps, towards 0.12 eV/Å. Atoms tagged 0 stayed where the potentials put them, and those tagged 2 moved as one body. The undoped stacks' and crystalline oxides' values were calculated beforehand in the DFT code, with the same PAW files. A threshold shift is the vacuum step of a blank, which is the same stack with a layer of HfO₂, less this stack's.", "check_against_measurements": "This method missed its check: for six elements, differences between mean shifts were 0.32 V off, where 0.25 was allowed and predicting no change gives 0.44. That supports a large change's direction, and not its size. The other quantities are unchecked. Measured with Sc alone, in other stacks: −0.05 V for a whole film of its oxide, with fixed charge taken out (Adachi et al., ECS Transactions 11(4), 157, 2007). Measured with Sr alone, in other stacks: the most negative of five caps of unknown dose (Kirsch et al., Applied Physics Letters, 2008), whose shifts were 0.25 to 0.6 V in size (Sivasubramani et al., VLSI Symposium 2007).", "limits": "There is no silicon channel, gate metal or fixed charge, and the layer was put at the interface by hand. The potentials have no explicit long-range electrostatics. PET-MAD's energies favour large dipoles more than r²SCAN's do, so it probably exaggerates differences between layers. The slab's free faces can set its gap. The melt's height is fixed by an assumed volume for each oxide, which the added thickness mostly repeats.", "note": "This is one small glass. Its step scatters from glass to glass by 0.6 to 1.2 V, depending on the layer, so only the mean of many is a prediction. A state's shares are as the DFT code divides it among the atoms, and another division would give other shares.", "zero_of_the_shifts": "The blank only adds HfO₂ to HfO₂, which should shift nothing, yet its vacuum step lies 0.26 ± 0.05 V from that of the stack with no layer, for an unknown cause. So the zero of these shifts is unsure by about that much, and those from the blank were mostly more negative than the measured ones.", "threshold_shift_of_all_cells_V": {"mean": -0.955, "standard_error": 0.077, "cells": 127, "mean_from_the_stack_with_no_layer": -0.691}, "r2SCAN": {"vacuum_step_hafnia_less_silica_eV": 0.946, "slab_gap_eV": 3.026, "highest_filled_state_shares": {"O": 0.95, "Si": 0.0, "Hf": 0.05, "Sr": 0.0, "Sc": 0.0}, "lowest_empty_state_shares": {"O": 0.66, "Si": 0.18, "Hf": 0.01, "Sr": 0.14, "Sc": 0.01}, "threshold_shift_V": -2.59, "largest_force_left_eV_per_angstrom": 0.111, "dopants": {"Sc": {"effective_coordination_number": 4.28, "oxygen_bond_angstrom": 2.03, "share_of_its_oxygens_on_Si": 0.11, "share_of_its_oxygens_on_Hf": 0.67}, "Sr": {"effective_coordination_number": 4.42, "oxygen_bond_angstrom": 2.472, "share_of_its_oxygens_on_Si": 0.33, "share_of_its_oxygens_on_Hf": 0.57}}, "Si_O_Si_bridges": 46, "oxygens_on_one_Si": 4, "O_O_bonds": 0}, "structure_from_the_learned_potentials": {"cell_angstrom": [10.5, 10.5, 29.0], "elements": "O O O O O O Si Si Si O O O Si O Si Si Si Si O O O O O Si O O O Si O O Si O O O Si O O O Si O O Si O O O O O Si Si O Si O O O O O Si O O Si O Si O Si Si Si O O Si O O O O Hf Hf O Hf Hf O O Hf O O O Hf O O O O O O O Hf O Hf O O O O O Hf Hf O O O Hf Hf Hf O Hf O Hf O O O Hf O Hf O O O O O Hf O O O O O Hf O O Hf O Hf O O O Hf O O Hf Hf O Sr O O Sr O O O O O Sr O Sr Sr O Sr Sc Sc", "tags": "11001100000011010001100001110101101101101100000100001011100001010101011112222112122221212122212121222122211211112112121221211112221211111111221211111111111111111", "positions_angstrom": [[0.904, 5.045, 11.969], [3.019, 5.324, 10.423], [2.245, 6.961, 5.955], [9.739, 0.756, 5.169], [0.76, 0.99, 11.105], [7.241, 10.23, 9.903], [4.377, 3.445, 6.737], [8.325, 4.834, 6.517], [2.793, 5.748, 6.884], [3.972, 4.904, 6.104], [1.731, 2.239, 8.807], [9.006, 8.667, 5.496], [5.01, 0.298, 12.059], [4.364, 9.496, 12.728], [6.05, 4.673, 8.745], [7.754, 0.478, 11.238], [5.438, 9.182, 6.573], [8.047, 7.608, 6.294], [8.058, 1.578, 6.94], [2.286, 2.95, 11.217], [6.359, 7.597, 12.309], [2.16, 9.079, 7.706], [0.265, 2.458, 6.745], [9.608, 6.411, 8.528], [4.755, 3.789, 8.297], [7.039, 3.995, 9.832], [4.056, 7.607, 10.882], [0.23, 9.972, 11.345], [3.973, 8.956, 5.898], [8.673, 4.493, 11.926], [6.451, 1.424, 6.817], [7.998, 2.064, 11.187], [6.164, 3.72, 12.332], [10.213, 9.863, 7.376], [10.069, 4.728, 11.058], [10.382, 3.384, 10.223], [1.187, 9.284, 5.298], [5.507, 6.004, 9.463], [4.794, 3.239, 13.14], [9.506, 5.06, 7.63], [9.629, 6.006, 10.122], [2.455, 4.479, 11.654], [5.422, 9.258, 8.216], [1.712, 4.614, 7.355], [3.032, 2.526, 6.623], [6.487, 8.022, 6.167], [5.645, 2.652, 6.105], [3.96, 6.451, 9.729], [9.346, 2.083, 6.079], [3.34, 6.514, 8.196], [2.411, 8.58, 6.17], [6.914, 4.845, 7.364], [6.618, 0.267, 12.383], [8.411, 7.38, 7.902], [0.47, 9.34, 9.863], [9.084, 10.186, 11.61], [1.136, 2.32, 10.298], [0.404, 7.352, 8.299], [8.251, 6.157, 5.58], [1.647, 2.975, 7.378], [6.047, 0.08, 6.014], [4.77, 7.871, 12.404], [5.942, 1.275, 8.35], [7.431, 3.562, 11.322], [10.173, 9.781, 5.755], [5.782, 10.453, 9.231], [8.738, 3.546, 5.595], [4.759, 0.273, 10.453], [0.667, 8.96, 8.32], [4.438, 1.671, 12.75], [0.538, 9.015, 12.558], [3.588, 4.319, 12.811], [2.021, 9.39, 20.133], [2.033, 4.449, 22.299], [9.03, 4.443, 22.305], [0.282, 0.308, 22.007], [0.287, 7.033, 23.4], [7.304, 7.982, 19.707], [5.624, 9.415, 20.109], [7.285, 5.558, 22.02], [9.057, 0.17, 18.446], [7.285, 0.309, 22.014], [5.536, 5.889, 23.831], [0.266, 3.029, 21.816], [3.783, 1.78, 23.4], [2.064, 10.017, 16.332], [2.032, 0.64, 23.817], [5.251, 5.686, 16.352], [5.53, 3.077, 23.785], [7.38, 6.561, 18.127], [2.042, 8.333, 23.763], [3.801, 8.282, 21.812], [0.278, 1.781, 23.399], [0.162, 4.026, 18.071], [3.792, 7.035, 23.4], [3.763, 6.519, 18.318], [9.037, 8.33, 23.777], [9.023, 6.854, 20.057], [2.038, 5.893, 23.823], [2.025, 3.079, 23.766], [5.537, 9.694, 22.296], [0.248, 7.989, 19.732], [9.033, 0.635, 23.825], [3.786, 0.309, 22.005], [5.542, 8.331, 23.775], [7.236, 2.702, 19.663], [5.521, 0.083, 18.38], [5.536, 4.444, 22.308], [2.339, 2.826, 15.487], [3.776, 2.741, 19.597], [2.009, 4.16, 20.069], [5.609, 5.442, 18.35], [5.528, 0.634, 23.823], [9.059, 1.68, 19.877], [2.209, 5.773, 16.333], [7.281, 1.781, 23.407], [0.332, 1.302, 18.112], [9.032, 9.694, 22.298], [2.087, 1.614, 19.828], [9.04, 5.887, 23.829], [3.791, 3.03, 21.819], [9.077, 10.496, 16.302], [3.789, 5.557, 22.015], [2.077, 0.018, 18.337], [0.234, 9.282, 18.21], [5.491, 4.147, 20.063], [7.363, 4.067, 18.175], [9.024, 3.078, 23.783], [7.279, 3.028, 21.822], [2.035, 9.698, 22.292], [9.006, 9.429, 20.149], [0.283, 5.555, 22.014], [3.776, 7.924, 19.772], [5.472, 1.619, 19.854], [0.344, 2.731, 19.689], [9.063, 4.172, 20.204], [7.265, 1.236, 18.165], [3.71, 4.006, 17.978], [1.932, 5.478, 18.347], [5.598, 6.877, 19.9], [0.281, 8.28, 21.814], [7.289, 7.034, 23.407], [9.002, 5.387, 18.626], [7.291, 8.279, 21.817], [8.704, 7.908, 12.552], [8.187, 7.902, 14.905], [4.258, 7.102, 13.723], [3.789, 7.791, 16.13], [3.819, 1.239, 17.962], [0.129, 6.6, 18.076], [3.814, 9.202, 18.253], [7.416, 9.21, 18.078], [5.068, 3.384, 14.692], [3.779, 0.944, 15.374], [5.587, 10.026, 16.285], [0.161, 8.587, 15.901], [0.196, 2.392, 16.082], [1.939, 6.872, 19.897], [6.401, 5.977, 14.356], [3.53, 4.313, 15.93], [7.46, 9.374, 16.035]]}, "structure_after_r2SCAN": {"cell_angstrom": [10.5, 10.5, 29.0], "elements": "O O O O O O Si Si Si O O O Si O Si Si Si Si O O O O O Si O O O Si O O Si O O O Si O O O Si O O Si O O O O O Si Si O Si O O O O O Si O O Si O Si O Si Si Si O O Si O O O O Hf Hf O Hf Hf O O Hf O O O Hf O O O O O O O Hf O Hf O O O O O Hf Hf O O O Hf Hf Hf O Hf O Hf O O O Hf O Hf O O O O O Hf O O O O O Hf O O Hf O Hf O O O Hf O O Hf Hf O Sr O O Sr O O O O O Sr O Sr Sr O Sr Sc Sc", "tags": "11001100000011010001100001110101101101101100000100001011100001010101011112222112122221212122212121222122211211112112121221211112221211111111221211111111111111111", "positions_angstrom": [[0.908, 5.061, 11.954], [3.054, 5.354, 10.452], [2.245, 6.961, 5.955], [9.739, 0.756, 5.169], [0.798, 0.986, 11.11], [7.278, 10.249, 9.878], [4.377, 3.445, 6.737], [8.325, 4.834, 6.517], [2.793, 5.748, 6.884], [3.972, 4.904, 6.104], [1.731, 2.239, 8.807], [9.006, 8.667, 5.496], [4.989, 0.291, 11.997], [4.292, 9.514, 12.65], [6.05, 4.673, 8.745], [7.753, 0.487, 11.239], [5.438, 9.182, 6.573], [8.047, 7.608, 6.294], [8.058, 1.578, 6.94], [2.294, 2.992, 11.196], [6.294, 7.719, 12.04], [2.16, 9.079, 7.706], [0.265, 2.458, 6.745], [9.608, 6.411, 8.528], [4.755, 3.789, 8.297], [7.051, 3.992, 9.814], [3.989, 7.734, 10.705], [0.235, 9.972, 11.348], [3.973, 8.956, 5.898], [8.679, 4.494, 11.909], [6.451, 1.424, 6.817], [7.998, 2.074, 11.198], [6.162, 3.74, 12.309], [10.213, 9.863, 7.376], [10.082, 4.721, 11.056], [10.386, 3.376, 10.223], [1.187, 9.284, 5.298], [5.507, 6.006, 9.452], [4.789, 3.188, 13.098], [9.506, 5.06, 7.63], [9.625, 5.998, 10.111], [2.472, 4.509, 11.676], [5.422, 9.258, 8.216], [1.712, 4.614, 7.355], [3.032, 2.526, 6.623], [6.487, 8.022, 6.167], [5.645, 2.652, 6.105], [3.959, 6.472, 9.708], [9.346, 2.083, 6.079], [3.34, 6.514, 8.196], [2.411, 8.58, 6.17], [6.914, 4.845, 7.364], [6.591, 0.263, 12.346], [8.411, 7.38, 7.902], [0.431, 9.358, 9.846], [9.098, 10.226, 11.611], [1.154, 2.324, 10.309], [0.404, 7.352, 8.299], [8.251, 6.157, 5.58], [1.647, 2.975, 7.378], [6.047, 0.08, 6.014], [4.712, 7.923, 12.223], [5.942, 1.275, 8.35], [7.428, 3.569, 11.314], [10.173, 9.781, 5.755], [5.809, 10.443, 9.221], [8.738, 3.546, 5.595], [4.76, 0.242, 10.395], [0.667, 8.96, 8.32], [4.398, 1.691, 12.552], [0.533, 8.996, 12.535], [3.608, 4.322, 12.819], [1.772, 9.26, 19.707], [1.779, 4.315, 21.864], [8.776, 4.308, 21.87], [0.027, 0.173, 21.572], [0.032, 6.898, 22.965], [7.054, 7.869, 19.272], [5.388, 9.291, 19.669], [7.03, 5.424, 21.585], [8.819, 0.071, 18.036], [7.03, 0.174, 21.579], [5.282, 5.754, 23.396], [0.012, 2.895, 21.381], [3.528, 1.645, 22.965], [1.803, 9.954, 15.935], [1.777, 0.505, 23.382], [4.958, 5.621, 15.966], [5.276, 2.943, 23.349], [7.12, 6.455, 17.676], [1.787, 8.198, 23.328], [3.546, 8.147, 21.376], [0.024, 1.646, 22.964], [-0.089, 3.918, 17.624], [3.537, 6.9, 22.964], [3.499, 6.399, 17.922], [8.783, 8.195, 23.342], [8.759, 6.722, 19.624], [1.783, 5.758, 23.388], [1.771, 2.945, 23.331], [5.283, 9.56, 21.86], [-0.021, 7.868, 19.308], [8.779, 0.5, 23.39], [3.532, 0.174, 21.57], [5.287, 8.196, 23.34], [6.989, 2.588, 19.23], [5.275, -0.016, 17.977], [5.282, 4.309, 21.873], [2.106, 2.778, 14.961], [3.518, 2.624, 19.178], [1.747, 4.041, 19.634], [5.35, 5.336, 17.957], [5.274, 0.5, 23.388], [8.809, 1.557, 19.452], [1.945, 5.705, 15.912], [7.026, 1.646, 22.972], [0.094, 1.207, 17.697], [8.778, 9.559, 21.863], [1.832, 1.493, 19.424], [8.785, 5.753, 23.394], [3.536, 2.896, 21.384], [8.859, 10.443, 15.876], [3.534, 5.422, 21.58], [1.821, -0.082, 17.957], [-0.008, 9.188, 17.802], [5.227, 4.024, 19.624], [7.104, 3.96, 17.74], [8.77, 2.943, 23.348], [7.024, 2.893, 21.387], [1.781, 9.564, 21.856], [8.749, 9.3, 19.712], [0.029, 5.421, 21.579], [3.515, 7.808, 19.349], [5.223, 1.501, 19.432], [0.087, 2.628, 19.262], [8.81, 4.042, 19.755], [7.017, 1.128, 17.74], [3.414, 3.894, 17.554], [1.664, 5.369, 17.934], [5.352, 6.76, 19.475], [0.026, 8.146, 21.379], [7.035, 6.9, 22.971], [8.745, 5.276, 18.193], [7.036, 8.144, 21.382], [8.598, 7.853, 12.305], [8.03, 7.81, 14.569], [4.191, 7.035, 13.43], [3.525, 7.712, 15.763], [3.564, 1.141, 17.558], [-0.139, 6.503, 17.64], [3.565, 9.1, 17.836], [7.196, 9.107, 17.636], [5.023, 3.181, 14.643], [3.52, 0.862, 15.056], [5.354, 9.939, 15.871], [-0.046, 8.463, 15.528], [-0.02, 2.222, 15.632], [1.666, 6.753, 19.468], [6.32, 5.966, 14.21], [3.277, 4.244, 15.544], [7.236, 9.348, 15.63]]}, "run_times": ["melt and quench of 2 cells with the learned potential PET-MAD, 64 runs (161 atoms): 1,983 to 5,101 s each on 4 vCPUs (AMD EPYC, Intel Xeon).", "r²SCAN relaxation, 127 runs (161 atoms): 94 to 748 s each on 16 vCPUs (AMD EPYC, Intel Xeon).", "HSE06 single point, 4 runs (161 atoms): 388 to 964 s each on 16 vCPUs (AMD EPYC, Intel Xeon)."]}